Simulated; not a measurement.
{"material": "amorphous As₁₇Ge₁₀Se₇₃", "family": "infrared chalcogenide glasses", "design": {"base": "Se", "second": "Ge", "second_percent": 10, "third": "As", "third_percent": 17, "fourth": null, "fourth_percent": 0}, "nominal_atomic_percent": {"As": 17.0, "Ge": 10.0, "Se": 73.0}, "method": "One cell of this glass, which learned potentials quenched from the melt and DFT then relaxed. One cell's values scatter about the glass's. The melts were cooled under a load, which was chosen to bring six trial glasses near their measured densities. So fast a quench leaves more disorder than a real glass has, and the composition may really crystallise or unmix. VASP then calculated the cells in r²SCAN+rVV10 at one k-point, without spin. A cell counts as relaxed if no force is over 0.15 eV/Å. A learned potential proposes how the ions follow a strain or a field, and directions in which it slides are pinned. That can leave one cell's modulus a fifth too high. The moduli are Voigt's averages, an upper bound. Neighbours are counted within 0.4 Å of the sum of their covalent radii but not across four-membered rings, and their means are over the atoms. The mean bond length averages each kind of bond's median. The formation energy is from the elements' crystals and molecules, whose runs had their own cutoff and k-meshes, with no correction. The electrons' responses are plain r²SCAN's. The spectrum is of independent electrons on a finer mesh, with the empty bands raised by HSE06's shift. Tauc's line is fitted where α is 100,000 to 400,000 per cm. The index is at 1550 nm, from that spectrum alone. The index leaves out the defects' absorption, below the Tauc gap or under 0.25 eV in r²SCAN. A nearly gapless cell's index can be a fifth from the others'.", "check_against_measurements": {"summary": "Against measurements on chalcogenide films and glasses, this method's mean error, and its root-mean-square error in a change, were: density 3% low and 4% (32 cases, and 1 with no value); Young's modulus 14% low and 20% (32 cases); index 7% high and 11% (18 cases); dielectric constant κ 4% high and 24% (8 cases, and 2 with no value); Tauc gap 22% low and 29% (27 cases). Over amorphous materials of all sorts, they were 1% high and 2% for 50 bond lengths, and 1% high and 13% for 53 coordination numbers. Between like materials the Tauc gap did no better than predicting no change. There were too few cases to judge dielectric constant κ. No formation energy or thermal conductivity was compared.", "properties": {"density": {"bar": "met", "least_change_taken_as_resolved": "10%"}, "Young's modulus": {"bar": "missed, with an error in a change of 20%, against a bar of 13% and 44% for predicting no change", "least_change_taken_as_resolved": "22%"}, "refractive index": {"bar": "missed, with an error in a change of 11%, against a bar of 3.5% and 22% for predicting no change", "least_change_taken_as_resolved": "13%"}, "mean bond length": {"bar": "missed, with an error in a change of 2.7% among films, against a bar of 2% and 22% for predicting no change", "least_change_taken_as_resolved": "4%"}, "mean coordination number": {"bar": "missed, with an error in a change of 13% (15% among films), against a bar of 10% and 69% for predicting no change", "least_change_taken_as_resolved": "17%"}}, "failed": {"Tauc gap, between like materials": "an error in a change of 29%, against a bar of 9% and 24% for predicting no change"}}, "atoms_in_the_cell": {"As": 16, "Ge": 10, "Se": 71}, "density_g_per_cm3": 4.275, "youngs_modulus_gpa": 11.525, "mean_coordination": 2.371, "mean_bond_length_angstrom": 2.392, "formation_energy_ev_per_atom": -0.067, "static_dielectric_constant": 8.367, "refractive_index": 2.597, "tauc_gap_ev": 1.759, "bulk_modulus_gpa": 10.73, "shear_modulus_gpa": 4.362, "electronic_dielectric_constant": 6.578, "hse06_gap_between_levels_at_gamma_ev": 1.832, "failures": [], "structure_from_the_learned_potential": {"cubic_cell_side_angstrom": 14.171, "positions_angstrom": {"As": [[4.414, 3.008, 8.939], [1.904, 5.17, 10.218], [10.509, 2.138, 4.635], [7.347, 9.995, 12.767], [7.088, 1.456, 11.076], [12.0, 8.097, 2.217], [14.149, 13.205, 8.083], [4.691, 13.454, 2.984], [0.007, 10.696, 0.476], [10.758, 11.962, 7.538], [0.02, 7.815, 11.994], [12.057, 5.781, 10.645], [8.131, 13.779, 1.93], [1.814, 0.812, 10.099], [5.661, 6.549, 3.045], [3.401, 7.479, 7.486]], "Ge": [[8.575, 11.676, 9.83], [11.277, 5.497, 4.413], [8.032, 2.151, 0.217], [8.574, 3.62, 8.452], [7.688, 4.686, 5.694], [12.273, 14.057, 3.346], [1.492, 12.498, 3.661], [8.526, 10.727, 4.001], [5.859, 9.696, 6.054], [2.326, 10.472, 5.681]], "Se": [[12.227, 3.626, 5.476], [11.27, 7.487, 5.658], [5.989, 13.094, 1.016], [7.498, 1.876, 2.506], [3.119, 7.946, 1.104], [3.52, 6.937, 9.792], [11.682, 0.215, 5.608], [3.415, 6.019, 2.392], [9.042, 4.954, 3.748], [3.303, 1.992, 4.703], [9.376, 4.075, 14.029], [2.057, 10.493, 13.327], [12.784, 11.314, 8.741], [5.309, 5.488, 13.636], [13.316, 14.101, 13.526], [8.583, 6.817, 11.763], [2.368, 2.088, 8.074], [12.299, 5.701, 2.304], [10.907, 10.743, 4.179], [11.259, 1.768, 2.367], [0.954, 6.778, 4.771], [8.559, 5.826, 7.577], [12.92, 12.619, 11.77], [9.433, 10.096, 8.302], [1.973, 12.687, 9.325], [7.039, 8.369, 10.995], [6.171, 11.986, 6.709], [4.117, 9.397, 4.49], [12.464, 10.603, 12.991], [10.769, 2.737, 8.873], [12.059, 4.648, 8.521], [13.599, 7.732, 6.251], [7.35, 3.763, 10.463], [2.649, 12.841, 5.721], [7.861, 8.799, 5.191], [13.58, 0.787, 9.697], [8.567, 8.194, 1.606], [12.955, 4.168, 13.147], [0.366, 10.502, 4.289], [9.15, 0.102, 13.965], [11.46, 12.043, 2.306], [1.805, 2.408, 13.538], [1.505, 0.055, 13.518], [5.466, 5.124, 4.978], [7.737, 12.725, 5.088], [1.089, 2.868, 4.702], [3.788, 1.496, 2.448], [3.591, 3.673, 11.109], [5.984, 2.098, 13.14], [0.389, 0.254, 2.875], [0.108, 3.191, 0.739], [13.614, 7.354, 9.683], [5.243, 0.85, 9.644], [5.586, 8.354, 7.941], [1.529, 5.943, 12.461], [4.927, 7.756, 13.655], [11.033, 2.964, 12.695], [9.28, 11.198, 12.027], [9.669, 13.601, 9.007], [7.518, 2.493, 6.63], [1.449, 9.599, 11.261], [3.09, 11.947, 2.015], [10.51, 8.24, 0.316], [1.578, 4.823, 5.961], [1.956, 9.459, 7.767], [10.513, 7.613, 10.558], [14.081, 8.321, 1.034], [6.757, 5.128, 1.321], [6.184, 11.701, 9.735], [7.756, 10.411, 1.759], [5.653, 11.519, 12.045]]}}, "structure_relaxed_by_dft": {"cubic_cell_side_angstrom": 14.303, "positions_angstrom": {"As": [[4.504, 3.059, 9.088], [2.1, 5.336, 10.356], [10.207, 2.25, 4.242], [7.434, 10.036, 12.681], [7.255, 1.618, 11.141], [12.151, 8.053, 2.242], [0.147, 13.394, 8.487], [4.38, 13.926, 2.666], [0.045, 10.654, 0.584], [11.334, 12.303, 7.73], [0.128, 7.893, 12.141], [12.235, 5.939, 10.582], [7.685, 13.691, 1.562], [1.987, 0.876, 10.415], [5.61, 6.444, 3.124], [3.497, 7.615, 7.656]], "Ge": [[8.91, 11.773, 9.798], [11.37, 5.492, 4.559], [8.093, 2.135, 0.201], [8.818, 3.734, 8.501], [7.815, 4.786, 5.737], [12.05, 14.111, 3.376], [1.324, 12.67, 4.006], [8.52, 10.762, 3.817], [5.875, 9.734, 6.003], [2.334, 10.591, 5.917]], "Se": [[11.947, 3.434, 5.531], [11.463, 7.527, 5.749], [5.464, 13.394, 0.589], [7.423, 1.627, 2.439], [3.289, 7.948, 1.175], [3.744, 7.068, 9.963], [10.704, 0.111, 5.298], [3.427, 5.902, 2.294], [9.09, 5.338, 3.801], [3.177, 2.203, 4.55], [9.502, 4.032, 14.27], [2.148, 10.524, 13.606], [13.15, 11.453, 9.1], [5.422, 5.508, 13.747], [13.278, 14.051, 13.998], [8.887, 6.985, 11.891], [2.428, 2.092, 8.339], [12.565, 5.687, 2.537], [10.84, 10.907, 4.381], [11.412, 1.737, 2.182], [0.988, 6.9, 4.942], [8.691, 5.939, 7.635], [13.09, 12.63, 12.125], [9.852, 10.434, 8.062], [2.179, 12.872, 9.652], [7.174, 8.284, 11.013], [6.36, 12.001, 6.574], [3.982, 9.439, 4.61], [12.637, 10.545, 13.218], [11.002, 2.946, 9.108], [12.249, 4.801, 8.45], [13.756, 7.785, 6.429], [7.425, 3.895, 10.418], [2.699, 12.951, 5.932], [7.789, 8.816, 4.942], [13.874, 0.793, 10.181], [8.717, 8.197, 1.324], [13.093, 4.297, 13.341], [0.302, 10.611, 4.613], [9.034, 0.014, 13.952], [11.655, 11.935, 2.445], [1.579, 2.227, 13.429], [1.294, 0.04, 14.213], [5.564, 4.905, 5.003], [7.066, 12.58, 4.391], [0.945, 2.976, 4.928], [3.435, 1.866, 2.232], [3.733, 3.796, 11.273], [6.108, 2.261, 13.174], [0.064, 0.292, 3.503], [0.253, 3.407, 0.678], [13.936, 7.471, 9.809], [5.373, 0.917, 9.788], [5.77, 8.351, 7.899], [1.624, 6.006, 12.608], [4.93, 7.754, 13.643], [11.212, 2.986, 12.954], [9.483, 11.082, 11.984], [10.051, 13.775, 9.231], [7.903, 2.552, 6.616], [1.529, 9.744, 11.497], [2.773, 12.2, 2.178], [10.765, 7.959, 0.245], [1.463, 4.897, 6.164], [2.197, 9.664, 8.074], [10.718, 7.804, 10.582], [14.302, 8.272, 1.162], [6.892, 5.285, 1.312], [6.532, 11.753, 9.57], [8.206, 10.505, 1.472], [5.858, 11.628, 11.834]]}}, "run_times": ["melt and quench on a learned NEP in LAMMPS, and an anneal on PET-MAD-S 1.6, 6 runs (97 to 103 atoms): 718 to 913 s each on 4 vCPUs (AMD EPYC, Intel Xeon).", "r²SCAN+rVV10 relaxation in VASP, 6 runs (97 to 103 atoms): 572 to 2,299 s each on 16 vCPUs (AMD EPYC, Intel Xeon).", "r²SCAN response to a field in VASP, 4 runs (97 to 103 atoms): 2,281 to 2,802 s each on 16 vCPUs (AMD EPYC).", "r²SCAN+rVV10 force constants in VASP, 4 runs (97 to 103 atoms): 397 to 726 s each on 16 vCPUs (AMD EPYC, Intel Xeon).", "r²SCAN+rVV10 elastic constants in VASP, 6 runs (97 to 103 atoms): 616 to 2,345 s each on 16 vCPUs (AMD EPYC, Intel Xeon).", "HSE06 levels in VASP, 4 runs (97 to 103 atoms): 140 to 243 s each on 16 vCPUs (AMD EPYC, Intel Xeon).", "r²SCAN optical spectrum in VASP, 4 runs (97 to 103 atoms): 388 to 1,101 s each on 16 vCPUs (AMD EPYC, Intel Xeon)."]}